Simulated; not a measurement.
{"formula": "BaCo12B6", "space_group": "R-3m", "property": "plasma frequency and Fermi velocity", "method": {"name": "r²SCAN", "program": "The DFT code and BoltzTraP2 26.3.1", "known_error": "In our tests on 28 metals, its plasma frequencies missed the measured ones by 13% in the median and were mostly too high, most of all in the magnets Fe and FeSn, at 1.7 and 2.6 times the measured."}, "notes": ["BoltzTraP2 interpolated the bands from 344 irreducible k-points. The sums over the Fermi surface are at 300 K, without spin–orbit coupling. The plasma frequency is Drude's, unscreened. All electrons are taken to have one mean free path λ, which isn't calculated. Correlations that make electrons heavier are left out.", "These are the figures of the magnetic order that is given, and can change much with that order.", "The remaining notes are on the crystal's structure and ground state.", "r²SCAN puts the magnetic metals Cr, Fe and Co too low in energy beside many of their compounds, so one that has been made can seem unstable, most of all where that element is among its competing phases.", "r²SCAN can give a metal moments that are too large, or that the real one lacks, and can choose the wrong order."], "values": {"plasma_frequency_eV": 2.52, "rms_fermi_velocity_1e5_m_per_s": 2.55, "resistivity_times_mean_free_path_1e-16_ohm_m2": 23.4, "lowest_plasma_frequency_eV": 2.05, "highest_plasma_frequency_eV": 2.73, "resistivity_times_mean_free_path_along_best_axis_1e-16_ohm_m2": 21.1, "resistivity_times_mean_free_path_along_worst_axis_1e-16_ohm_m2": 30.1, "spin_polarisation_of_current_percent": 78}, "structure": {"cell": {"a": 9.502, "c": 7.466}, "sites": [["Ba", "3a", 0, 0, 0], ["Co", "18g", 0.3655, 0, 0.5], ["Co", "18h", 0.0936, 0.9064, 0.3749], ["B", "18h", 0.1449, 0.8551, 0.6272]], "relaxed_in": "r²SCAN", "starting_structure": "a guess, made by putting other elements into another crystal's structure, and relaxing or resizing it with learned potentials"}, "ground_state": {"method": "r²SCAN", "program": "dft", "energy_above_hull_meV_per_atom": 53, "magnetic_order": "ferromagnetic"}, "notes_on_the_results": {"notes": ["The plasma frequency is 2.73 eV in the ab plane and 2.05 along c, with a root mean square of 2.52.", "The resistivity times λ is 21.1 × 10⁻¹⁶ Ω m² in the ab plane and 30.1 along c, with a harmonic mean of 23.4.", "The mean plasma frequency is 2.38 eV for the majority spin and 0.83 eV for the minority spin, which add in squares. In these sums the two spins have 0.20 and 0.18 states per eV and atom, with root-mean-square velocities of 3.29 and 1.23 × 10⁵ m/s. With one relaxation time, the current's spin polarisation is 78%, in favour of the majority spin."]}, "run_times": {"this_property": ["r²SCAN single point with band energies, 6 runs (19 atoms, 8×8×8 k-mesh, spin-polarised): from 21 s (bands at 55 k-points) to 98 s (bands at 320 k-points) on 16 vCPUs, summing to 5.6 min.", "BoltzTraP2, band interpolation and Boltzmann transport, 3 runs (19 atoms, 23 bands): from 9 s (55 irreducible k-points) to 12 s (344 irreducible k-points) on 4 vCPUs (AMD EPYC), summing to 30 s.", "Together these used 91 vCPU-minutes."]}}